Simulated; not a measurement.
{"formula": "TiGe2F8", "space_group": "C2/m", "property": "lattice thermal conductivity", "of": {"temperature_K": 300}, "method": {"name": "harmonic phonons by finite displacements in r²SCAN+U+rVV10", "program": "Our DFT code for the forces and phonopy 4.13 for the interpolation, with our own scripts for the force constants and sums", "known_error": "In our tests of r²SCAN, 11 of 136 crystals with a measured structure had an imaginary mode, and in 7 crystals whose lowest mode was at 20i to 73i cm⁻¹, VASP's lay within 9 cm⁻¹ of it."}, "notes": ["Wavevectors q are in the reciprocal axes of the conventional cell.", "The remaining notes are on the crystal's structure and ground state.", "In our tests on five chlorides and bromides, the gap in r²SCAN with a U was up to 1.5 eV too narrow. We have tested no fluoride, whose gap may be several eV too narrow."], "caution": "Some of these results are doubtful; see the notes after them.", "values": {"conductivity_W_per_m_K": null}, "structure": {"cell": {"a": 9.153, "b": 7.035, "c": 5.028, "beta": 105.05}, "sites": [["Ti", "2a", 0, 0, 0], ["Ge", "4i", 0.3533, 0, 0.7223], ["F", "4i", 0.1253, 0, 0.755], ["F", "4i", 0.3906, 0, 0.1005], ["F", "8j", 0.1218, 0.188, 0.2123]], "relaxed_in": "r²SCAN+U+rVV10 (U = 1.4 eV on Ti)", "starting_structure": "a calculated one from the Alexandria database"}, "ground_state": {"method": "r²SCAN+U+rVV10", "program": "our DFT code", "energy_above_hull_meV_per_atom": 31, "magnetic_order": "none"}, "notes_on_the_results": {"notes": ["No conductivity was calculated, since the Boltzmann equation needs every phonon to be real.", "There are imaginary modes at 6 of the 6 wavevectors that were calculated. The lowest calculated mode is 104i cm⁻¹ at q = (1, 0, 1/2). It has 66% of its kinetic energy on F and 33% on Ge, and moves the atoms mostly along b. F moves furthest. So the crystal would distort at 0 K, unless zero-point motion prevents it. Heat can make such a structure stable, which harmonic phonons can't show."]}, "run_times": {"this_property": ["Our DFT code, r²SCAN+U+rVV10 single point, 23 runs (11 atoms, 96 k-points): 13 to 21 s each on 4 vCPUs (AMD EPYC), summing to 6.2 min.", "Our DFT code, r²SCAN+U+rVV10 single point, 69 runs (22 atoms, 48 k-points): 7 to 15 s each on 16 vCPUs (AMD EPYC), summing to 13 min.", "Our DFT code, r²SCAN+U DFPT permittivity and Born charges with their ground state (11 atoms, 105 k-points, further k-points of its own for the field's response): 31 s on 16 vCPUs (AMD EPYC).", "phonopy, phonon spectrum and thermal properties from given force constants (11 atoms): 3 s on 4 vCPUs (AMD EPYC).", "phonopy, phonon density of states from given force constants (11 atoms): 5 s on 4 vCPUs (Intel Xeon).", "Together these used 3.9 vCPU-hours."]}}